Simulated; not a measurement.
{"formula": "Ca5Ag2Sb", "space_group": "I4/mcm", "property": "magnetic moments under pressure", "method": {"name": "r²SCAN, from cells of slightly less and more volume with the shape and atoms relaxed, at 0 K", "program": "dft", "known_error": "In our tests of r²SCAN on three strongly magnetic metals, the net moment's fall with pressure was within 12% of the measured one in two of them, but three times too small in YFe₂, and in 29 crystals whose d ln m/d ln V was 1 or more, another meta-GGA found no magnetic order in half, and typically differed by a factor of two in the rest."}, "notes": ["The values leave out spin–orbit coupling."], "caution": "The crystal's structure or ground state is in some doubt; see the notes after the results.", "structure": {"cell": {"a": 8.012, "c": 14.827}, "sites": [["Ca", "4c", 0, 0, 0], ["Ca", "16l", 0.1694, 0.6694, 0.1431], ["Ag", "8h", 0.3769, 0.8769, 0], ["Sb", "4a", 0, 0, 0.25]], "relaxed_in": "r²SCAN", "starting_structure": "a calculated one from the Alexandria database"}, "values": {"log_moment_slope_with_log_volume": -0.24, "hydrostatic_bulk_modulus_GPa": 33.9}, "ground_state": {"method": "r²SCAN", "program": "dft", "energy_above_hull_meV_per_atom": 35, "magnetic_order": "ferromagnetic"}, "notes_on_the_results": {"notes": ["With 2% less and more volume (steps of 0.02 in ln V), and the shape and atoms relaxed, in the same magnetic order, the pressure changes by +0.70 and −0.65 GPa, which is a bulk modulus of 33.9 GPa. Each 1% of volume changes a by 0.24% and c by 0.51%.", "The integral of the spin density's size, which is 0.09 μB per atom, changes by +0.44% when squeezed and by −0.51% when stretched, so d ln m/d ln V is −0.24. The net moment changes by +0.008 and −0.006 μB per formula unit.", "The remaining notes are on the crystal's structure and ground state.", "DFT often gives a metal weak moments that the real one lacks, so this one's may not be real."]}, "run_times": {"this_property": ["r²SCAN relaxation in a fixed cell, 5 runs (16 atoms, 200 k-points, spin-polarised): from 47 s to 2.1 min (both of those: 4 steps) on 16 vCPUs, summing to 6.9 min."]}}